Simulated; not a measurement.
{"material": "amorphous La₂Si₂O₇ on Si", "family": "amorphous insulators on silicon, germanium and other cubic channels", "design": {"channel": "Si", "host": "Si", "guest": "La", "share": 0.5, "nitrogen": 0}, "what": "one periodic stack of amorphous La₂Si₂O₇ and Si(001), with two interfaces", "formula": "La20O86Si108", "method": "A stack is periodic, with two abrupt interfaces on Si(001), and has no native oxide, interlayer, hydrogen or fixed charge. The insulator has just enough extra anions to take the electrons of the faces' cut bonds. The insulator was melted and quenched between the faces by the learned potential PET-MAD, with every mass set to 25 u, under restraints that keep the channel whole, its back bonds free of anions, the anions apart and the film unpolarised. Then r²SCAN relaxed it for up to about eight steps at one k-point, with the channel's inner planes held, and lined up the two sides by the potentials at their atoms. The insulator's edges are medians over 6 cells of the glass alone, which PET-MAD quenched and r²SCAN relaxed. They are from PBE0 with 1/ε∞ of exact exchange, in one snapshot of PET-MAD's zero-point and 300 K vibrations. The channel's edges are HSE06's at r²SCAN's lattice, with the valence edge raised as spin–orbit coupling raises r²SCAN's. The code is our DFT code, but for the channel's lattice and spin–orbit shift and the glass's ε∞, which are VASP's.", "check_against_measurements": {"summary": "This method failed its check, against internal photoemission from one group on 12 channels and photoemission from seven groups on silicon. Between channels, a change in the insulator's conduction edge over the channel's valence edge was 0.68 eV off (root mean square), where 0.5 was allowed and predicting no change gives 0.70. A change of insulator was 0.69 eV off for electrons, against 0.64, and 0.87 for holes, against 0.92. Without silica, both were about twice as far off as predicting no change. Against internal photoemission, the conduction edges of insulators other than silica lay 0.5 eV too low on silicon, on average, and 0.5 eV too high on germanium. Barriers for holes were 0.7 eV too high on average, and Al₂O₃'s and HfO₂'s on silicon 0.9 to 2.3 eV too high. Nine of the alloy channels weren't compared, SiGe among them. The channel's gap, which the barrier for electrons subtracts, is unchecked, as are the density, the permittivity and the bonds.", "properties": {}}, "caveats": ["The potential feels no long-range field, and it sets where the ions near the interface end up, and so the interface's dipole. Melting eight pairs again in r²SCAN moved their mean barriers by up to 0.7 eV, and the standard errors leave that out.", "A stack has a gap if r²SCAN gives it over 0.3 eV at its one k-point. The others are averaged in, and the mean is unsound if they are the majority.", "By our own rule, a cell is partly crystallised if its cations' strongest Bragg peak is over half a perfect crystal's. Glassy ones have 0.15 to 0.4 of it, and some lie between.", "The hybrid's gaps of these glasses can miss those of real films by about 2 eV either way. Silica's is 9.9 eV against a measured 8.9 (Afanas'ev and Stesmans, 2000)."], "against_photoemission": "This very pair wasn't compared. In the check's AlLaO₃ on Si, the insulator's conduction edge over the channel's valence edge is within 0.1 eV of one group's measured value, and the barrier for holes is 0.36 eV above what follows from that group's gap of the insulator. In the check's Si₀.₆Hf₀.₄O₂ on Si, the insulator's conduction edge over the channel's valence edge is 0.28 eV above one group's measured value, and the barrier for holes is 1.22 eV above one group's measured value. In the check's LaLuO₃ on Si, the insulator's conduction edge over the channel's valence edge is 0.12 eV below one group's measured value, and the barrier for holes is 0.21 eV above what follows from that group's gap of the insulator. In the check's LaScO₃ on Si, the insulator's conduction edge over the channel's valence edge is 0.18 eV below one group's measured value, and the barrier for holes is within 0.1 eV of what follows from that group's gap of the insulator. In the check's SiO₂ on Si, the insulator's conduction edge over the channel's valence edge is 0.11 eV below the median of 3 series of measurements (whose values span 0.2 eV), and the barrier for holes is 1.13 eV above the median of 5 series of measurements (whose values span 0.5 eV). This design may miss by another amount.", "this_stack": {"electron_barrier_ev": 2.23, "hole_barrier_ev": 3.404, "r2scan_gap_at_one_k_point_ev": 1.221}, "mean_of_all_stacks": {"electron_barrier_ev": 2.336, "hole_barrier_ev": 3.301, "percent_with_a_gap": 80.0}, "partly_crystallised": false, "strongest_bragg_peak_of_the_cations": 0.231, "mean_atom_of_the_channel_faces": {"bonds_to_insulator_anions": 2.0, "bonds_to_insulator_cations": 0.0, "bonds_along_the_face": 0.0, "share_with_under_four_bonds": 0.0}, "largest_force_left_ev_angstrom": 0.068, "quench_ps": 14.1, "structure_from_learned_potential": {"lattice_angstrom": [[10.88, 0.0, 0.0], [0.0, 10.88, 0.0], [0.0, 0.0, 31.128]], "sites_fractional": [["Si", 0.018, 0.0208, 0.4352], ["Si", 0.2279, 0.2305, 0.4381], ["Si", 0.0265, 0.5017, 0.4359], ["Si", 0.2183, 0.7199, 0.4404], ["Si", 0.5273, 0.0243, 0.4332], ["Si", 0.7333, 0.2323, 0.4347], ["Si", 0.5167, 0.5272, 0.4405], ["Si", 0.7293, 0.7317, 0.439], ["Si", 0.1317, 0.3699, 0.3905], ["Si", 0.3751, 0.1281, 0.3946], ["Si", 0.1188, 0.8662, 0.3954], ["Si", 0.371, 0.6263, 0.3961], ["Si", 0.6187, 0.3774, 0.3962], ["Si", 0.8768, 0.1273, 0.3919], ["Si", 0.6275, 0.8718, 0.3922], ["Si", 0.8747, 0.6187, 0.3975], ["Si", 0.0, 0.2514, 0.3483], ["Si", 0.2493, 0.9957, 0.3517], ["Si", 0.9943, 0.7459, 0.3508], ["Si", 0.2545, 0.5007, 0.3495], ["Si", 0.4983, 0.2522, 0.3503], ["Si", 0.7516, 0.999, 0.3492], ["Si", 0.496, 0.7498, 0.3502], ["Si", 0.7497, 0.4978, 0.3515], ["Si", 0.125, 0.125, 0.3058], ["Si", 0.375, 0.375, 0.3058], ["Si", 0.125, 0.625, 0.3058], ["Si", 0.375, 0.875, 0.3058], ["Si", 0.625, 0.125, 0.3058], ["Si", 0.875, 0.375, 0.3058], ["Si", 0.625, 0.625, 0.3058], ["Si", 0.875, 0.875, 0.3058], ["Si", 0.0, 0.0, 0.2621], ["Si", 0.25, 0.25, 0.2621], ["Si", 0.0, 0.5, 0.2621], ["Si", 0.25, 0.75, 0.2621], ["Si", 0.5, 0.0, 0.2621], ["Si", 0.75, 0.25, 0.2621], ["Si", 0.5, 0.5, 0.2621], ["Si", 0.75, 0.75, 0.2621], ["Si", 0.125, 0.375, 0.2184], ["Si", 0.375, 0.125, 0.2184], ["Si", 0.125, 0.875, 0.2184], ["Si", 0.375, 0.625, 0.2184], ["Si", 0.625, 0.375, 0.2184], ["Si", 0.875, 0.125, 0.2184], ["Si", 0.625, 0.875, 0.2184], ["Si", 0.875, 0.625, 0.2184], ["Si", 0.0, 0.25, 0.1748], ["Si", 0.25, 0.0, 0.1748], ["Si", 0.0, 0.75, 0.1748], ["Si", 0.25, 0.5, 0.1748], ["Si", 0.5, 0.25, 0.1748], ["Si", 0.75, 0.0, 0.1748], ["Si", 0.5, 0.75, 0.1748], ["Si", 0.75, 0.5, 0.1748], ["Si", 0.125, 0.125, 0.1311], ["Si", 0.375, 0.375, 0.1311], ["Si", 0.125, 0.625, 0.1311], ["Si", 0.375, 0.875, 0.1311], ["Si", 0.625, 0.125, 0.1311], ["Si", 0.875, 0.375, 0.1311], ["Si", 0.625, 0.625, 0.1311], ["Si", 0.875, 0.875, 0.1311], ["Si", 0.0043, 0.9985, 0.0863], ["Si", 0.2491, 0.2515, 0.0873], ["Si", 0.0016, 0.5044, 0.0864], ["Si", 0.246, 0.7489, 0.0868], ["Si", 0.5044, 0.0003, 0.0891], ["Si", 0.7529, 0.247, 0.0863], ["Si", 0.5032, 0.5004, 0.0876], ["Si", 0.7516, 0.747, 0.0867], ["Si", 0.1351, 0.3869, 0.0431], ["Si", 0.3808, 0.1249, 0.0467], ["Si", 0.1263, 0.8734, 0.0401], ["Si", 0.3783, 0.6278, 0.0452], ["Si", 0.6307, 0.3781, 0.0433], ["Si", 0.8872, 0.1283, 0.0421], ["Si", 0.6322, 0.8813, 0.0453], ["Si", 0.8778, 0.6278, 0.0404], ["Si", 0.9967, 0.2794, 0.0008], ["Si", 0.2778, 0.9861, 0.0025], ["Si", 0.9805, 0.7706, 0.9945], ["Si", 0.2874, 0.4832, 0.9978], ["Si", 0.4887, 0.2645, 0.0038], ["Si", 0.7794, 0.9805, 0.0017], ["Si", 0.4822, 0.7789, 0.006], ["Si", 0.7749, 0.4788, 0.9986], ["Si", 0.9062, 0.3219, 0.5081], ["O", 0.9847, 0.1994, 0.5239], ["O", 0.1391, 0.7159, 0.8697], ["O", 0.1889, 0.9697, 0.73], ["Si", 0.4698, 0.7594, 0.5845], ["O", 0.1438, 0.9309, 0.823], ["O", 0.6994, 0.2734, 0.6344], ["O", 0.4831, 0.3212, 0.8344], ["O", 0.0558, 0.0705, 0.8948], ["O", 0.6403, 0.2641, 0.7437], ["O", 0.3545, 0.4567, 0.7758], ["La", 0.3452, 0.5952, 0.6537], ["O", 0.3198, 0.1446, 0.7728], ["O", 0.7401, 0.4551, 0.8681], ["Si", 0.2148, 0.8408, 0.8557], ["O", 0.2303, 0.0664, 0.9611], ["La", 0.7619, 0.4486, 0.6019], ["O", 0.131, 0.1153, 0.4466], ["La", 0.1714, 0.3708, 0.5443], ["O", 0.9946, 0.4083, 0.4774], ["O", 0.834, 0.8211, 0.6306], ["O", 0.4238, 0.9344, 0.7613], ["O", 0.6214, 0.8466, 0.8072], ["La", 0.9389, 0.3459, 0.9006], ["O", 0.625, 0.4878, 0.5534], ["La", 0.4132, 0.714, 0.7691], ["O", 0.4121, 0.3784, 0.6457], ["O", 0.7707, 0.8005, 0.4817], ["O", 0.9423, 0.6258, 0.7837], ["O", 0.5546, 0.5532, 0.8078], ["Si", 0.8514, 0.6935, 0.6568], ["O", 0.251, 0.2472, 0.5951], ["La", 0.051, 0.832, 0.7627], ["O", 0.0387, 0.7843, 0.5863], ["Si", 0.0695, 0.3522, 0.7228], ["Si", 0.3877, 0.2967, 0.6035], ["O", 0.3377, 0.8289, 0.595], ["O", 0.6806, 0.0716, 0.8145], ["O", 0.527, 0.7178, 0.6296], ["La", 0.5503, 0.8938, 0.6846], ["O", 0.9014, 0.3983, 0.5518], ["O", 0.3653, 0.7708, 0.6949], ["O", 0.6927, 0.1309, 0.5636], ["La", 0.7015, 0.2899, 0.8156], ["O", 0.854, 0.9075, 0.7991], ["O", 0.9045, 0.706, 0.7059], ["Si", 0.9516, 0.8949, 0.6059], ["O", 0.8795, 0.3728, 0.9878], ["O", 0.739, 0.5178, 0.9498], ["O", 0.0265, 0.7145, 0.9483], ["La", 0.3364, 0.3409, 0.9048], ["O", 0.9931, 0.4847, 0.7137], ["La", 0.1221, 0.1771, 0.8194], ["O", 0.722, 0.036, 0.9573], ["O", 0.909, 0.2061, 0.8375], ["Si", 0.0045, 0.6943, 0.8965], ["O", 0.4621, 0.4909, 0.488], ["Si", 0.6328, 0.1559, 0.6094], ["Si", 0.6554, 0.5183, 0.906], ["La", 0.4143, 0.3135, 0.7203], ["O", 0.5343, 0.7078, 0.9654], ["O", 0.2592, 0.2879, 0.4841], ["O", 0.1586, 0.5548, 0.5902], ["O", 0.7364, 0.2028, 0.9005], ["Si", 0.4857, 0.5037, 0.5393], ["O", 0.3999, 0.3957, 0.5615], ["Si", 0.9031, 0.5782, 0.737], ["O", 0.0841, 0.3501, 0.7755], ["O", 0.2317, 0.9032, 0.9031], ["O", 0.0191, 0.9706, 0.6425], ["O", 0.1987, 0.6994, 0.7774], ["La", 0.4141, 0.6712, 0.9091], ["O", 0.9086, 0.9788, 0.5643], ["La", 0.2225, 0.9227, 0.6533], ["O", 0.9731, 0.2465, 0.7087], ["Si", 0.4427, 0.4588, 0.8181], ["O", 0.7595, 0.5312, 0.7397], ["O", 0.542, 0.856, 0.5552], ["O", 0.7059, 0.9795, 0.7346], ["O", 0.2042, 0.3645, 0.7019], ["O", 0.2683, 0.5287, 0.9485], ["O", 0.1412, 0.0243, 0.5447], ["La", 0.8584, 0.0142, 0.8724], ["O", 0.8787, 0.8785, 0.9835], ["La", 0.7746, 0.17, 0.7001], ["O", 0.5421, 0.209, 0.9582], ["O", 0.4879, 0.9764, 0.4804], ["La", 0.7467, 0.6735, 0.828], ["O", 0.6218, 0.7278, 0.7281], ["O", 0.7863, 0.2832, 0.4813], ["O", 0.5228, 0.5188, 0.704], ["La", 0.3246, 0.937, 0.5257], ["O", 0.9587, 0.992, 0.4836], ["O", 0.4303, 0.633, 0.5583], ["Si", 0.6471, 0.5933, 0.7099], ["O", 0.6248, 0.6271, 0.4504], ["O", 0.1473, 0.7079, 0.6554], ["La", 0.4596, 0.022, 0.8339], ["La", 0.6913, 0.965, 0.5184], ["O", 0.3802, 0.0635, 0.6925], ["O", 0.124, 0.6054, 0.4547], ["Si", 0.0054, 0.0492, 0.5296], ["Si", 0.1951, 0.0474, 0.9108], ["O", 0.2861, 0.1279, 0.8793], ["O", 0.357, 0.8102, 0.8429], ["O", 0.9377, 0.6045, 0.6269], ["O", 0.267, 0.7867, 0.4828], ["O", 0.1443, 0.3435, 0.8648], ["Si", 0.0785, 0.6585, 0.6126], ["O", 0.9025, 0.7872, 0.8777], ["O", 0.0568, 0.2584, 0.9545], ["O", 0.3778, 0.359, 0.9877], ["O", 0.7281, 0.609, 0.6628], ["O", 0.6424, 0.1178, 0.4498], ["Si", 0.3245, 0.0286, 0.7398], ["Si", 0.7142, 0.9488, 0.7854], ["O", 0.5201, 0.4652, 0.9148], ["O", 0.5557, 0.0411, 0.8971], ["O", 0.3473, 0.5173, 0.8546], ["O", 0.3784, 0.8799, 0.9878], ["O", 0.9809, 0.5542, 0.8819], ["Si", 0.6353, 0.1273, 0.9281], ["La", 0.1426, 0.5216, 0.8175], ["O", 0.6499, 0.0491, 0.6454], ["O", 0.6333, 0.6591, 0.8889], ["O", 0.486, 0.1846, 0.6009]]}, "structure_after_r2scan": {"lattice_angstrom": [[10.88, 0.0, 0.0], [0.0, 10.88, 0.0], [0.0, 0.0, 31.128]], "sites_fractional": [["Si", 0.0182, 0.0224, 0.4341], ["Si", 0.2284, 0.2309, 0.4362], ["Si", 0.0256, 0.5015, 0.4339], ["Si", 0.2164, 0.719, 0.4394], ["Si", 0.5251, 0.0252, 0.431], ["Si", 0.7317, 0.2336, 0.4332], ["Si", 0.5145, 0.5312, 0.4406], ["Si", 0.7284, 0.7336, 0.4387], ["Si", 0.1314, 0.3703, 0.3892], ["Si", 0.374, 0.1286, 0.3929], ["Si", 0.1173, 0.8661, 0.3949], ["Si", 0.3699, 0.6272, 0.3956], ["Si", 0.6159, 0.38, 0.3964], ["Si", 0.8768, 0.1291, 0.3912], ["Si", 0.6267, 0.872, 0.3916], ["Si", 0.8728, 0.6197, 0.3974], ["Si", 0.0003, 0.2515, 0.3474], ["Si", 0.2481, 0.995, 0.351], ["Si", 0.9937, 0.745, 0.3503], ["Si", 0.2549, 0.501, 0.3487], ["Si", 0.4989, 0.2529, 0.3496], ["Si", 0.7513, 0.999, 0.3489], ["Si", 0.4961, 0.7494, 0.3497], ["Si", 0.7488, 0.4982, 0.3512], ["Si", 0.125, 0.125, 0.3058], ["Si", 0.375, 0.375, 0.3058], ["Si", 0.125, 0.625, 0.3058], ["Si", 0.375, 0.875, 0.3058], ["Si", 0.625, 0.125, 0.3058], ["Si", 0.875, 0.375, 0.3058], ["Si", 0.625, 0.625, 0.3058], ["Si", 0.875, 0.875, 0.3058], ["Si", 0.0, 0.0, 0.2621], ["Si", 0.25, 0.25, 0.2621], ["Si", 0.0, 0.5, 0.2621], ["Si", 0.25, 0.75, 0.2621], ["Si", 0.5, 0.0, 0.2621], ["Si", 0.75, 0.25, 0.2621], ["Si", 0.5, 0.5, 0.2621], ["Si", 0.75, 0.75, 0.2621], ["Si", 0.125, 0.375, 0.2184], ["Si", 0.375, 0.125, 0.2184], ["Si", 0.125, 0.875, 0.2184], ["Si", 0.375, 0.625, 0.2184], ["Si", 0.625, 0.375, 0.2184], ["Si", 0.875, 0.125, 0.2184], ["Si", 0.625, 0.875, 0.2184], ["Si", 0.875, 0.625, 0.2184], ["Si", 0.0, 0.25, 0.1748], ["Si", 0.25, 0.0, 0.1748], ["Si", 0.0, 0.75, 0.1748], ["Si", 0.25, 0.5, 0.1748], ["Si", 0.5, 0.25, 0.1748], ["Si", 0.75, 0.0, 0.1748], ["Si", 0.5, 0.75, 0.1748], ["Si", 0.75, 0.5, 0.1748], ["Si", 0.125, 0.125, 0.1311], ["Si", 0.375, 0.375, 0.1311], ["Si", 0.125, 0.625, 0.1311], ["Si", 0.375, 0.875, 0.1311], ["Si", 0.625, 0.125, 0.1311], ["Si", 0.875, 0.375, 0.1311], ["Si", 0.625, 0.625, 0.1311], ["Si", 0.875, 0.875, 0.1311], ["Si", 0.0023, 0.999, 0.0862], ["Si", 0.2479, 0.2522, 0.0878], ["Si", 0.9995, 0.5052, 0.0866], ["Si", 0.2452, 0.7487, 0.087], ["Si", 0.503, 0.0007, 0.0893], ["Si", 0.7522, 0.2473, 0.0863], ["Si", 0.5021, 0.5004, 0.0877], ["Si", 0.7502, 0.748, 0.0869], ["Si", 0.1319, 0.3866, 0.0439], ["Si", 0.3759, 0.123, 0.0471], ["Si", 0.122, 0.8711, 0.0404], ["Si", 0.3768, 0.6273, 0.0455], ["Si", 0.6269, 0.3758, 0.0431], ["Si", 0.8844, 0.1282, 0.0416], ["Si", 0.6288, 0.8804, 0.0455], ["Si", 0.8733, 0.6269, 0.0402], ["Si", 0.9953, 0.2795, 0.001], ["Si", 0.2733, 0.9829, 0.0033], ["Si", 0.9738, 0.7712, 0.9948], ["Si", 0.2827, 0.4831, 0.999], ["Si", 0.4817, 0.2629, 0.0044], ["Si", 0.7736, 0.9812, 0.0019], ["Si", 0.4798, 0.7781, 0.0059], ["Si", 0.7707, 0.4763, 0.9986], ["Si", 0.9052, 0.3195, 0.5059], ["O", 0.9816, 0.1967, 0.5219], ["O", 0.1229, 0.7155, 0.8691], ["O", 0.1756, 0.9623, 0.7293], ["Si", 0.4743, 0.7724, 0.5835], ["O", 0.1345, 0.9286, 0.823], ["O", 0.6909, 0.2771, 0.6344], ["O", 0.4666, 0.3187, 0.8356], ["O", 0.0443, 0.0605, 0.897], ["O", 0.6153, 0.2629, 0.7466], ["O", 0.3378, 0.456, 0.7768], ["La", 0.3487, 0.603, 0.6473], ["O", 0.3029, 0.1367, 0.7749], ["O", 0.7289, 0.4506, 0.8681], ["Si", 0.2041, 0.8365, 0.8554], ["O", 0.2221, 0.061, 0.9619], ["La", 0.7639, 0.4451, 0.5991], ["O", 0.1325, 0.1151, 0.4462], ["La", 0.1672, 0.3777, 0.5399], ["O", 0.9922, 0.4045, 0.4743], ["O", 0.8297, 0.817, 0.6292], ["O", 0.4088, 0.9283, 0.7617], ["O", 0.6082, 0.8414, 0.8068], ["La", 0.9264, 0.3438, 0.9017], ["O", 0.6235, 0.4923, 0.5524], ["La", 0.4, 0.7068, 0.7671], ["O", 0.3868, 0.3798, 0.6463], ["O", 0.7694, 0.8028, 0.4813], ["O", 0.9294, 0.6179, 0.7825], ["O", 0.5401, 0.5493, 0.8079], ["Si", 0.8455, 0.6885, 0.655], ["O", 0.2424, 0.2517, 0.5903], ["La", 0.0378, 0.8269, 0.7632], ["O", 0.0276, 0.7799, 0.5823], ["Si", 0.0484, 0.3372, 0.7268], ["Si", 0.3757, 0.3028, 0.6025], ["O", 0.3412, 0.8401, 0.5942], ["O", 0.6661, 0.0659, 0.8159], ["O", 0.5319, 0.735, 0.6289], ["La", 0.5405, 0.8955, 0.6857], ["O", 0.9046, 0.3978, 0.5492], ["O", 0.3578, 0.7681, 0.6932], ["O", 0.6851, 0.133, 0.564], ["La", 0.6837, 0.2844, 0.8181], ["O", 0.8412, 0.9031, 0.7997], ["O", 0.8989, 0.6972, 0.7043], ["Si", 0.9448, 0.8911, 0.6034], ["O", 0.8771, 0.372, 0.9877], ["O", 0.7338, 0.5118, 0.9494], ["O", 0.0176, 0.7155, 0.9481], ["La", 0.3233, 0.3378, 0.9061], ["O", 0.9778, 0.47, 0.713], ["La", 0.1085, 0.1738, 0.8215], ["O", 0.7124, 0.0344, 0.9575], ["O", 0.8968, 0.1996, 0.8399], ["Si", 0.9906, 0.693, 0.8967], ["O", 0.4567, 0.5007, 0.4884], ["Si", 0.623, 0.1605, 0.6092], ["Si", 0.6459, 0.5145, 0.9063], ["La", 0.3913, 0.3108, 0.7207], ["O", 0.5305, 0.7095, 0.9645], ["O", 0.2623, 0.2906, 0.4815], ["O", 0.1528, 0.5562, 0.5853], ["O", 0.7205, 0.2005, 0.9007], ["Si", 0.4837, 0.5112, 0.5396], ["O", 0.3955, 0.4069, 0.5625], ["Si", 0.8917, 0.5696, 0.7355], ["O", 0.0636, 0.3495, 0.7791], ["O", 0.2263, 0.8985, 0.9029], ["O", 0.0151, 0.9666, 0.6393], ["O", 0.1857, 0.6953, 0.7778], ["La", 0.4054, 0.6684, 0.9099], ["O", 0.9022, 0.9783, 0.5623], ["La", 0.2157, 0.924, 0.6521], ["O", 0.9491, 0.2298, 0.7174], ["Si", 0.4274, 0.4563, 0.819], ["O", 0.7471, 0.5252, 0.7376], ["O", 0.5439, 0.8633, 0.552], ["O", 0.6929, 0.9794, 0.7357], ["O", 0.182, 0.3316, 0.7055], ["O", 0.2618, 0.5282, 0.9498], ["O", 0.1365, 0.0202, 0.5441], ["La", 0.8453, 0.0099, 0.874], ["O", 0.8729, 0.8796, 0.9832], ["La", 0.7509, 0.1738, 0.7023], ["O", 0.5289, 0.2056, 0.9582], ["O", 0.4841, 0.9811, 0.4783], ["La", 0.7327, 0.6694, 0.827], ["O", 0.6155, 0.7253, 0.7268], ["O", 0.7825, 0.2816, 0.4805], ["O", 0.5104, 0.521, 0.7017], ["La", 0.3205, 0.9388, 0.5232], ["O", 0.9574, 0.9911, 0.4819], ["O", 0.4328, 0.6405, 0.5606], ["Si", 0.6377, 0.5911, 0.7075], ["O", 0.6241, 0.629, 0.4504], ["O", 0.1462, 0.7076, 0.6506], ["La", 0.4453, 0.0146, 0.8341], ["La", 0.6912, 0.973, 0.5156], ["O", 0.3672, 0.0627, 0.6939], ["O", 0.1228, 0.6036, 0.4537], ["Si", 0.0019, 0.0471, 0.5284], ["Si", 0.1853, 0.0413, 0.9117], ["O", 0.2733, 0.1248, 0.8802], ["O", 0.3452, 0.8019, 0.8424], ["O", 0.9346, 0.6005, 0.6255], ["O", 0.2656, 0.7836, 0.4822], ["O", 0.1319, 0.3414, 0.8664], ["Si", 0.0725, 0.6571, 0.6091], ["O", 0.8866, 0.7837, 0.8781], ["O", 0.0553, 0.2604, 0.9544], ["O", 0.3706, 0.3577, 0.989], ["O", 0.7216, 0.604, 0.6606], ["O", 0.641, 0.1183, 0.4473], ["Si", 0.3092, 0.0235, 0.7407], ["Si", 0.7015, 0.9451, 0.7862], ["O", 0.5111, 0.4617, 0.9161], ["O", 0.5427, 0.0351, 0.8978], ["O", 0.3344, 0.5147, 0.856], ["O", 0.3744, 0.8785, 0.9881], ["O", 0.9681, 0.5521, 0.883], ["Si", 0.6217, 0.1229, 0.9284], ["La", 0.1287, 0.5198, 0.819], ["O", 0.634, 0.0539, 0.6456], ["O", 0.6236, 0.6544, 0.8887], ["O", 0.4773, 0.1938, 0.6006]]}, "definitions": "The barrier for holes is the channel's valence edge less the insulator's, and that for electrons is the insulator's conduction edge less the channel's. By our own rule, the glass's valence edge passes over one filled level for every 20 anions, which in oxides usually puts it 0.2 to 0.7 eV under the highest, and with nitrogen can put it further. Its conduction edge passes over up to as many empty levels that are spread over fewer than ten atoms.", "run_times": ["r²SCAN and HSE06 on the channel's crystal in our DFT code (8 atoms): 26 s on 16 vCPUs (Intel Xeon).", "melt, quench and vibrations of the glass with PET-MAD, 6 runs (99 atoms): 2,179 to 2,580 s each on 4 vCPUs (AMD EPYC).", "r²SCAN relaxation of the glass in our DFT code, 6 runs (99 atoms): 121 to 336 s each on 16 vCPUs (AMD EPYC, Intel Xeon).", "levels of the glass in our DFT code, once with HSE06 and twice with dielectric-dependent PBE0, 6 runs (99 atoms): 197 to 767 s each on 16 vCPUs (AMD EPYC, Intel Xeon).", "melt and quench of the insulator on the channel with PET-MAD, 10 runs (214 atoms): 912 to 1,301 s each on 16 vCPUs (AMD EPYC).", "r²SCAN relaxation of the stack in our DFT code, 10 runs (214 atoms): 134 to 313 s each on 16 vCPUs (AMD EPYC, Intel Xeon)."]}